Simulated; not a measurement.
{"formula": "Ca2Au4Al3", "space_group": "Cmce", "property": "orbital make-up of the electronic states", "method": {"name": "r²SCAN, with Löwdin's projections of the states", "program": "our DFT code", "known_error": "In our tests on 61 crystals, our DFT code and VASP agreed within 0.05 eV on a centre and 1 point on a share nine times in ten, but another choice of orbitals often changes a share by 10 to 60% of itself, and typically moves a centre by 0.1 eV, or by 0.3 for an early metal's d and 0.7 for a metal's p."}, "notes": ["Our DFT code projects the states on free atoms' orbitals, made orthogonal by Löwdin's method, and our own script averages over energy, so counts and shares are approximate.", "A shell's centre is the mean energy of the middle 80% of its filled states, over all its element's atoms, and its marks are the means around their 10% and 90% points. Its count includes its share of the bonds, so a formally empty shell has one too.", "Energies are from the Fermi level, and states are counted down to −12 eV, or −17 for Al 3p. A shell may have gaps between its marks, so its centre is a mean and needn't be a level. Weight in a distant band can pull a mark far out, and the centre too.", "Densities of states are of both spins, and are converged to about 5%, except beside narrow peaks and in dips. Those at the Fermi level are averaged over about 0.1 eV, so beside a steep edge they take in its tail.", "The rest of the states lies in shells that aren't named, such as most elements' outer s, or in no orbital, as between the atoms. Most metals' empty p shells aren't projected on, so their neighbours' counts and shares take in part of that weight.", "The empty d shell of Ca is projected on for the shares, and not for the counts.", "The d shell of Ca is wide enough to take in part of the neighbours' states, so its weight at the Fermi level can be too high.", "These states are calculated without spin–orbit coupling, which would split Au 5d."], "structure": {"cell": {"a": 5.814, "b": 15.727, "c": 7.678}, "sites": [["Ca", "8f", 0, 0.1044, 0.4049], ["Au", "8e", 0.25, 0.4387, 0.25], ["Au", "8f", 0, 0.1822, 0.0283], ["Al", "4a", 0, 0, 0], ["Al", "8e", 0.25, 0.2703, 0.25]], "relaxed_in": "r²SCAN", "starting_structure": "a calculated one from the Alexandria database"}, "values": {"filled_shells": {"Au 5d": {"electrons_per_atom": 9.7, "centre_eV": -5.35, "lower_mark_eV": -6.5, "upper_mark_eV": -4.1}, "Al 3p": {"electrons_per_atom": 2.6, "centre_eV": -3.46, "lower_mark_eV": -7.2, "upper_mark_eV": -0.5}}, "states_at_the_fermi_level_per_eV_per_atom": 0.36, "mean_states_per_eV_per_atom_in_ranges_from_the_fermi_level": {"−1.5 to 0 eV": 0.36, "−0.3 to 0 eV": 0.37, "0 to 0.3 eV": 0.35, "0 to 1.5 eV": 0.37}, "shares_at_the_fermi_level_percent": {"Al 3p": 41, "Ca 3d": 22, "Au 5d": 9, "the rest": 28}, "states_at_the_fermi_level_per_eV_per_atom_of_its_element": {"Ca 3d": 0.37, "Au 5d": 0.073, "Al 3p": 0.45}}, "ground_state": {"method": "r²SCAN", "program": "our DFT code", "energy_above_hull_meV_per_atom": 25, "magnetic_order": "none"}, "notes_on_the_results": {"notes": ["Within 1.5 eV of the Fermi level the density of states, per eV and atom and averaged over about 0.1 eV, is highest (0.46) at the upper end of that range. Within 1.5 eV of the Fermi level it is lowest (0.28) at −1.45 eV."]}, "run_times": {"this_property": ["Our DFT code, r²SCAN single point with density of states, 2 runs (18 atoms, 245 k-points, 1,296-point k-mesh for the density of states): 62 to 67 s each on 16 vCPUs (AMD EPYC).", "Of these, the runs added for the analysis of the shells (methods run: r²SCAN) used 17 vCPU-minutes.", "Of these, the runs added for the analysis of the Fermi level (methods run: r²SCAN) used 18 vCPU-minutes.", "A calculation may also rest on runs that weren't added for it."]}}